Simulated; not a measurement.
{"formula": "Sr3ZnTa2O9", "space_group": "P-3m1", "property": "Raman spectrum", "method": {"name": "harmonic modes at Γ, from force constants, Born charges and Raman tensors by perturbation theory in r²SCAN, with Placzek's formula for a powder's areas at 532 nm and 300 K, off resonance", "program": "The DFT code, with our own scripts for the modes, their symmetries and their areas", "known_error": "In our tests on 40 insulators, half of 110 measured Raman lines were met within 1.4%, and nine in ten within 7%; none of those crystals had an imaginary mode at Γ."}, "notes": ["Strongest means of largest area. Widths aren't calculated, and a narrow line may stand taller.", "Only a few kinds of bond are examined in naming a mode's motion, so it may also stretch others.", "The values leave out spin–orbit coupling.", "The remaining notes are on the crystal's structure and ground state.", "In a wide-gap oxide of Ti, V, Nb, Ta, Mo or W, the gap in r²SCAN is typically 0 to 15% below the measured edge of absorption, by our tests.", "With spin–orbit coupling a gap in r²SCAN is usually too narrow, so it needn't be nearer the real one than the gap without."], "caution": "Some of these results are doubtful; see the notes after them.", "structure": {"cell": {"a": 5.667, "c": 6.979}, "sites": [["Sr", "1a", 0, 0, 0], ["Sr", "2d", "1/3", "2/3", 0.3399], ["Zn", "1b", 0, 0, 0.5], ["Ta", "2d", "1/3", "2/3", 0.8228], ["O", "3e", 0.5, 0, 0], ["O", "6i", 0.1699, 0.8301, 0.6738]], "relaxed_in": "r²SCAN", "starting_structure": "a calculated one from the Materials Project"}, "values": {"lines_allowed_by_symmetry": 9, "strongest_line_cm-1": null, "strongest_line_percent_of_area": null, "strongest_line_efficiency_1e-9_per_cm_per_sr": null, "total_efficiency_1e-9_per_cm_per_sr": null, "lines": [{"frequency_cm-1": 66, "symmetry": "Eg", "area_percent_of_strongest": null, "kinetic_energy_and_motion": "O 74%, Ta 25%"}, {"frequency_cm-1": 91, "symmetry": "Eg", "area_percent_of_strongest": null, "kinetic_energy_and_motion": "Sr 94%"}, {"frequency_cm-1": 98, "symmetry": "A1g", "area_percent_of_strongest": null, "kinetic_energy_and_motion": "Sr 89%"}, {"frequency_cm-1": 220, "symmetry": "A1g", "area_percent_of_strongest": null, "kinetic_energy_and_motion": "Ta 80%"}, {"frequency_cm-1": 235, "symmetry": "Eg", "area_percent_of_strongest": null, "kinetic_energy_and_motion": "Ta 66%, O 31%"}, {"frequency_cm-1": 369, "symmetry": "Eg", "area_percent_of_strongest": null, "kinetic_energy_and_motion": "O 94%"}, {"frequency_cm-1": 417, "symmetry": "A1g", "area_percent_of_strongest": null, "kinetic_energy_and_motion": "O 91%"}, {"frequency_cm-1": 614, "symmetry": "Eg", "area_percent_of_strongest": null, "kinetic_energy_and_motion": "O 96%; stretches Ta–O"}, {"frequency_cm-1": 854, "symmetry": "A1g", "area_percent_of_strongest": null, "kinetic_energy_and_motion": "O 97%; stretches Ta–O"}], "optical_modes_by_where_symmetry_allows_them": {"Raman": "4A1g + 5Eg", "infrared": "7A2u + 9Eu", "neither Raman nor infrared": "2A1u + A2g"}, "mean_electronic_permittivity": 4.2}, "ground_state": {"method": "r²SCAN", "program": "dft", "energy_above_hull_meV_per_atom": 0, "magnetic_order": "none"}, "notes_on_the_results": {"notes": ["By the unsettled areas, the line of largest area, at 854 cm⁻¹ and of symmetry A1g, has an efficiency of 206 × 10⁻⁹ per cm and steradian, and 48% of the area of all the lines. Together, they have 431 × 10⁻⁹ per cm and steradian.", "No strongest line or area counts as a value, since the structure is unstable as calculated.", "In the vibration at 854 cm⁻¹, with the largest move of an atom taken as 0.1 Å, the first-order changes of length include 0.00 to +0.10 Å for Ta–O (1.91 to 2.05 Å long, and changing most at 1.91) and −0.10 Å for Zn–O (2.06 Å long).", "For the three strongest lines by the unsettled areas, the sites with at least 15% of the kinetic energy are: O2 (97%) in the A1g line at 854 cm⁻¹; Sr2 (94%) in the Eg line at 91 cm⁻¹; O2 (94%) in the Eg line at 369 cm⁻¹. An element's sites are numbered in the structure's order.", "An imaginary frequency means that in r²SCAN the crystal would distort along that vibration. Moving the atoms along the vibration at 70i cm⁻¹ would lower the space group to P321.", "An imaginary mode, A1u at 70i cm⁻¹, isn't Raman-active, and so isn't among the lines.", "Its harmonic spectrum, by frozen waves, has a mode of 142i cm⁻¹ at A, so the crystal may distort at 0 K, and all of this is for the undistorted structure."]}, "run_times": {"this_property": ["r²SCAN DFPT Γ-point phonons, permittivity and Born charges with their ground state (15 atoms, 4×4×4 k-mesh, further k-points of its own for the field's response): 27 s on 16 vCPUs (AMD EPYC).", "r²SCAN DFPT Raman tensors and χ⁽²⁾ with their ground state (15 atoms, 3×3×3 k-mesh, 100-point k-mesh for the density and further k-points of its own for the field's response): 77 s on 16 vCPUs (Intel Xeon).", "Together these used 28 vCPU-minutes."]}}